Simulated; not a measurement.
{"formula": "Au8In2Bi", "space_group": "P-1", "property": "Bader charges", "method": {"name": "r²SCAN, with Bader's analysis of the density", "program": "our DFT code", "known_error": "In our tests on over 100 crystals, our DFT code's and VASP's mean charges of an element differed by 0.01 e in the median, and by about 0.3 e at most, in perchlorates, where our DFT code's match a calculation with all the electrons."}, "notes": ["A Bader charge is not an oxidation state: in a salt it's usually smaller, and in an alloy it also counts how the atoms share the space.", "Our own script averages the atoms' charges, and gives any maximum of the density on a bond between two like atoms of a non-metal or metalloid to those atoms.", "Electrons between the atoms, as in an electride, count as an atom's unless the density has a maximum there.", "The values leave out spin–orbit coupling.", "The remaining notes are on the crystal's structure and ground state.", "The crystal's structure is within 0.1 Å of space group C2/m."], "structure": {"cell": {"a": 5.545, "b": 5.681, "c": 7.851, "alpha": 68.7, "beta": 78.45, "gamma": 89.99}, "sites": [["Au", "2i", 0.2712, 0.8352, 0.3296], ["Au", "2i", 0.2745, 0.4239, 0.6651], ["Au", "2i", 0.2721, 0.9186, 0.6626], ["Au", "2i", 0.5002, 0.2585, 0.0005], ["In", "2i", 0.1868, 0.3424, 0.3164], ["Bi", "1a", 0, 0, 0]], "relaxed_in": "r²SCAN", "starting_structure": "a calculated one from the Alexandria database"}, "values": {"mean_charges_e": {"Au": -0.3, "In": 0.88, "Bi": 0.67}, "mean_basin_volumes_Å3": {"Au": 20.8, "In": 17.6, "Bi": 23.5}}, "ground_state": {"method": "r²SCAN", "program": "our DFT code", "energy_above_hull_meV_per_atom": 46, "magnetic_order": "none"}, "run_times": {"this_property": ["Our DFT code, r²SCAN single point with Bader charges (11 atoms, 420 k-points): 37 s on 16 vCPUs (Intel Xeon)."]}}